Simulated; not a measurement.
{"formula": "ZrZnSi", "space_group": "P-6m2", "property": "optical response and colour of a metal", "method": {"name": "r²SCAN", "program": "dft", "known_error": "In our tests on 21 metals, its reflectance near 633 nm missed the measured one by 4 percentage points in the median, but by 19 to 28 in copper, TiN and AuAl₂, and in an earlier test by 38 in VN."}, "notes": ["The spectrum is that of independent particles, without local fields or spin–orbit coupling. The free electrons' damping isn't calculated, but taken as 0.1 eV. The transitions between bands are smeared by 0.1 eV, and their lifetimes, which would smooth peaks and dips, are left out.", "A reflectance is a flat surface's at normal incidence, and the colour is that of its mirror reflection in daylight. They and ε are means over polarisations. The film is free-standing and has that mean ε, and the sunlight is AM1.5G. The sphere is far smaller than the wavelength, and a value for a range is a mean over photon energy.", "The lowest plasmon is taken as the first energy at which ε₁ rises through zero with an ε₂ under 2, or under 5 if that zero is sharp. The strongest peak of energy loss can lie far higher. Over 8 eV ε₁ often grazes zero, so the plasmon can be many eV wide, and another zero could have counted. Its energy hasn't been tested against measurement."], "structure": {"cell": {"a": 3.974, "c": 3.639}, "sites": [["Zr", "1a", 0, 0, 0], ["Zn", "1d", "1/3", "2/3", 0.5], ["Si", "1f", "2/3", "1/3", 0.5]], "relaxed_in": "r²SCAN", "starting_structure": "a calculated one from the Alexandria database"}, "values": {"unscreened_plasma_energy_of_free_electrons_eV": 2.47, "least_unscreened_plasma_energy_over_polarisations_eV": 2.37, "polarisation_of_plasmon_and_onset": "along c", "lowest_plasmon_eV": 16.69, "interband_onset_eV": null, "reflectance_percent": {"450 nm": 49, "550 nm": 49, "633 nm": 50, "650 nm": 50}, "permittivity_at_633_nm": {"ε1": 6.1, "ε2": 20}, "interband_ε2": {"0.5 eV": 63, "0.75 eV": 42, "1 eV": 31, "1.25 eV": 26, "1.5 eV": 23, "2 eV": 20, "3 eV": 19, "5 eV": 14}, "colour_CIELAB": {"L*": 76, "a*": 1, "b*": 0, "C*": 1}, "sunlight_absorbed_by_an_opaque_piece_percent": 47, "daylight_through_a_10_nm_film_percent": 23, "width_of_hyperbolic_range_eV": 0.0, "absorption_of_a_small_sphere_in_water_um2_per_um3": {"400 to 700 nm": 12, "700 to 1350 nm": 5.0}, "mean_interband_ε2_from_800_to_2500_nm": 35}, "ground_state": {"method": "r²SCAN", "program": "dft", "energy_above_hull_meV_per_atom": 63, "magnetic_order": "none"}, "notes_on_the_results": {"notes": ["The free electrons' plasma energy is 2.47 eV (2.4 across c and 2.7 along c). The plasmon is given for light polarised along c, where the crystal conducts best. That polarisation's ε₁ first rises through zero at 0.30 eV, but with an ε₂ of 86 that is too damped to count as a plasmon. The lowest zero that is sharp, or has little loss, is the plasmon at 16.69 eV.", "Up to 8 eV, the mean ε₂ of the transitions between bands has a local peak of 15 at 4.5 eV. For light polarised along c, the ε₂ of the transitions between bands is already over 1 at 0.3 eV, the lowest energy that is looked at, so no onset is given. A clear window, in which it stays under 1 just above the plasmon, is looked for only where the plasmon lies under 5 eV.", "At 633 nm, depending on the polarisation, it reflects 51% across c and 48% along c, a contrast of 3 points.", "The absorption of a small sphere of it in water has no strong, clear peak between 0.5 and 5 eV, but rises to 40 μm² per μm³ by 5 eV. The sphere's plasmon needs ε₁ near −3.5 and a small ε₂.", "From 2.92 eV to 4.66 eV, ε₁ is negative for one polarisation and positive for another, and that is the widest of several such stretches. But to count as hyperbolic it has to be larger in size than ε₂ in both, and no such range is 0.05 eV wide. Within that stretch it comes nearest at 3.66 eV, where ε is 4.9 + 12i across c and −4.7 + 12i along c."]}, "run_times": {"this_property": ["r²SCAN single point with independent-particle optics (3 atoms, 1,452 k-points, 36 bands, k·p interpolation between the k-points): 36 s on 4 vCPUs (Intel Xeon)."]}}